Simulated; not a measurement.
{"formula": "Ca3Ga2Si", "space_group": "Pnma", "property": "relaxed structure and formation energy", "method": {"name": "r²SCAN", "program": "dft", "known_error": "On alloys and other crystals with few anions or none in our tests, it missed measured formation enthalpies by 0.05 eV per atom and volumes by 1.5% on average. Its competing phases and elements may have used any of our builds. Put on one zero, their energies agreed within 0.13 meV per atom in nine of ten, but about one magnetic run in fifty ended in another state."}, "notes": ["A learned potential took the relaxation's first steps, and DFT finished it. No distortion of lower symmetry was looked for, except any that an order of spins or orbitals brings, so the crystal may be unstable against one.", "The hull is built from a list of measured and predicted phases of these elements, in the same method. Most of those were relaxed by a learned potential and then loosely by DFT, which in a few left the potential's cell as it was.", "The states at the Fermi level are averaged over about 0.1 eV.", "A label such as Ca1 counts that element's sites, in the structure's order.", "The formation energy is relative to fcc Ca, α-Ga and diamond Si.", "Our list of phases has no other structure of this formula, so none was compared."], "structure": {"cell": {"a": 12.159, "b": 4.068, "c": 12.542}, "sites": [["Ca", "4c", 0.063, 0.25, 0.121], ["Ca", "4c", 0.2047, 0.25, 0.7934], ["Ca", "4c", 0.3839, 0.25, 0.0526], ["Ga", "4c", 0.3029, 0.25, 0.4871], ["Ga", "4c", 0.4716, 0.25, 0.8113], ["Si", "4c", 0.1306, 0.25, 0.3674]], "relaxed_in": "r²SCAN", "before_relaxation": {"source": "a calculated one from the Alexandria database", "space_group": "Pnma", "cell": {"a": 12.236, "b": 4.073, "c": 12.598}, "sites": [["Ca", "4c", 0.0609, 0.25, 0.1217], ["Ca", "4c", 0.2073, 0.25, 0.7899], ["Ca", "4c", 0.3842, 0.25, 0.052], ["Ga", "4c", 0.304, 0.25, 0.4881], ["Ga", "4c", 0.4738, 0.25, 0.8107], ["Si", "4c", 0.1305, 0.25, 0.3677]]}}, "values": {"formation_energy_eV_per_atom": -0.498, "energy_above_hull_meV_per_atom": 82, "cohesive_energy_eV_per_atom": 3.26, "band_gap_eV": 0.0, "states_at_fermi_level_per_eV_per_atom": 0.61, "unenhanced_sommerfeld_coefficient_mJ_per_K2_per_mol_of_atoms": 1.43, "density_g_per_cm3": 3.08, "volume_Å3_per_atom": 25.85, "magnetic_order": "none", "dimensions_of_bonding": 3, "is_polar": false, "nearest_neighbours_Å": {"Ga–Si": 2.49, "Ca–Si": 3.0, "Ca–Ga": 3.1}, "neighbours": {"Ca1": "5 Ga (2 at 3.10, 2 at 3.16 and 1 at 3.44 Å), 1 Si at 3.20 Å and 9 Ca at 3.96 to 4.10 Å", "Ca2": "2 Si at 3.00 Å, 4 Ga (1 at 3.12, 2 at 3.17 and 1 at 3.25 Å) and 2 Ca at 3.80 Å", "Ca3": "3 Si (2 at 3.09 and 1 at 3.16 Å), 5 Ga (2 at 3.16, 2 at 3.18 and 1 at 3.21 Å) and 8 Ca at 3.72 to 4.07 Å", "Ga1": "1 Si at 2.58 Å and 7 Ca at 3.10 to 3.44 Å", "Ga2": "2 Si at 2.49 Å (110° apart) and 7 Ca at 3.12 to 3.25 Å", "Si": "3 Ga (2 at 2.49 and 1 at 2.58 Å) and 6 Ca at 3.00 to 3.20 Å"}, "lowest_mixture_of_other_formulas": [{"formula": "Ca2GaSi", "space_group": "Amm2", "share_of_atoms": 0.667, "formation_energy_eV_per_atom": -0.604, "structure_is_from": "the Materials Project"}, {"formula": "CaGa", "space_group": "Cmcm", "share_of_atoms": 0.333, "formation_energy_eV_per_atom": -0.534, "structure_is_from": "the Materials Project"}], "energy_above_that_mixture_meV_per_atom": 82}, "notes_on_the_results": {"notes": ["No lower state came from starting with parallel or opposed spins."]}, "run_times": {"relaxation_and_ground_state": ["The learned potential PET-MAD, first guess at the structure, which DFT may not use (24 atoms): 15 s on 4 vCPUs (AMD EPYC).", "r²SCAN single point, 2 runs (24 atoms): 27 s (48 k-points, light settings) and 73 s (20 k-points, spin-polarised) on 4 vCPUs (Intel Xeon).", "r²SCAN single point, 11 runs: from 18 s (24 atoms, 144 k-points) to 63 s (24 atoms, 48 k-points, spin-polarised, light settings) on 16 vCPUs, summing to 6.8 min.", "r²SCAN relaxation, 2 runs (24 atoms): 34 s (81 k-points, 6 steps) and 43 s (144 k-points, 4 steps) on 16 vCPUs (Intel Xeon).", "r²SCAN single point with band energies (24 atoms, 90 k-points, bands at 94 k-points): 66 s on 16 vCPUs (Intel Xeon).", "Together these used 2.6 vCPU-hours."]}}